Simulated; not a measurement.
{"formula": "Ca3PtSb2", "space_group": "Pnma", "property": "orbital make-up of the electronic states", "method": {"name": "r²SCAN+rVV10, with Löwdin's projections of the states", "program": "our DFT code", "known_error": "In our tests on 61 crystals, our DFT code and VASP agreed within 0.05 eV on a centre and 1 point on a share nine times in ten, but another choice of orbitals often changes a share by 10 to 60% of itself, and typically moves a centre by 0.1 eV, or by 0.3 for an early metal's d and 0.7 for a metal's p."}, "notes": ["Our DFT code projects the states on free atoms' orbitals, made orthogonal by Löwdin's method, and our own script averages over energy, so counts and shares are approximate.", "A shell's centre is the mean energy of the middle 80% of its filled states, over all its element's atoms, and its marks are the means around their 10% and 90% points. Its count includes its share of the bonds, so a formally empty shell has one too.", "Energies are from the valence-band top, and states are counted down to −12 eV, or −17 for Sb 5s and Sb 5p. A shell may have gaps between its marks, so its centre is a mean and needn't be a level. Weight in a distant band can pull a mark far out, and the centre too.", "The shares of the highest filled and the lowest empty state are means over any states that are degenerate with them. Those within 0.3 eV can differ, since a flatter band nearby can outweigh that state.", "The rest of the states lies in shells that aren't named, such as most elements' outer s, or in no orbital, as between the atoms. Most metals' empty p shells aren't projected on, so their neighbours' counts and shares take in part of that weight.", "The empty d shell of Ca is projected on for the shares, and not for the counts.", "The d shell of Ca is wide enough to take in part of the neighbours' states, so its weight in the filled states can be too high.", "These states are calculated without spin–orbit coupling, which would split Pt 5d and Sb 5p, and could mix or swap the make-up of the band edges.", "The remaining notes are on the crystal's structure and ground state.", "The ground state's band edges weren't searched for again with spin–orbit coupling, so its gap with that may be too wide. The ground state's two gaps alone don't show whether spin–orbit coupling has inverted the bands.", "Without spin–orbit coupling, a narrow gap in r²SCAN+rVV10 of a compound of Sb, Te, Hg or Tl can be too wide as well as too narrow."], "values": {"filled_shells": {"Pt 5d": {"electrons_per_atom": 9.4, "centre_eV": -3.25, "lower_mark_eV": -4.3, "upper_mark_eV": -1.5}, "Sb 5s": {"electrons_per_atom": 1.7, "centre_eV": -9.58, "lower_mark_eV": -10.1, "upper_mark_eV": -6.7}, "Sb 5p": {"electrons_per_atom": 4.6, "centre_eV": -2.54, "lower_mark_eV": -4.6, "upper_mark_eV": -0.9}}, "shares_within_0.3_eV_of_the_valence_band_top_percent": {"Sb 5p": 46, "Ca 3d": 27, "Pt 5d": 22, "the rest": 5}, "shares_within_0.3_eV_of_the_conduction_band_bottom_percent": {"Ca 3d": 55, "Sb 5p": 7, "Pt 5d": 4, "Sb 5s": 1, "the rest": 34}, "shares_of_the_highest_filled_state_percent": {"Sb 5p": 48, "Ca 3d": 26, "Pt 5d": 22, "the rest": 4}, "shares_of_the_lowest_empty_state_percent": {"Ca 3d": 53, "Sb 5p": 4, "Pt 5d": 3, "Sb 5s": 2, "the rest": 38}}, "structure": {"cell": {"a": 12.231, "b": 4.546, "c": 11.789}, "sites": [["Ca", "4c", 0.0544, 0.25, 0.1219], ["Ca", "4c", 0.2303, 0.25, 0.7985], ["Ca", "4c", 0.3819, 0.25, 0.0488], ["Pt", "4c", 0.1225, 0.25, 0.3653], ["Sb", "4c", 0.3054, 0.25, 0.4977], ["Sb", "4c", 0.4924, 0.25, 0.8058]], "relaxed_in": "r²SCAN+rVV10", "starting_structure": "a calculated one from the Alexandria database"}, "ground_state": {"method": "r²SCAN+rVV10", "program": "our DFT code", "energy_above_hull_meV_per_atom": 6, "magnetic_order": "none"}, "run_times": {"this_property": ["Our DFT code, r²SCAN+rVV10 single point with density of states, 2 runs (24 atoms, 72 k-points, 300-point k-mesh for the density of states): 2.2 to 3.1 min each on 16 vCPUs (Intel Xeon).", "Of these, the runs added for the analysis of the shells (methods run: r²SCAN+rVV10) used 35 vCPU-minutes.", "Of these, the runs added for the analysis of the band edges (methods run: r²SCAN+rVV10) used 49 vCPU-minutes.", "A calculation may also rest on runs that weren't added for it."]}}